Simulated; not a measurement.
{"formula": "YS", "space_group": "Fm-3m", "property": "the elastic constants, and the bulk, shear and Young's moduli", "method": {"name": "small strains, starting from the crystal as relaxed in rVV10", "program": "VASP 6.6.1", "run_in": "rVV10", "as_run": ["These runs relaxed the crystal again, and strained it, with the PAW file Y_sv.", "VASP strained the relaxed crystal, in rVV10."], "in_general": "The cell is strained slightly along each independent direction, its atoms are relaxed, and the elastic constants are read from the stresses, in the ground state's own method and magnetic order. The moduli are Hill's means for a dense polycrystal at 0 K. They say how a perfect crystal gives at first, and nothing of when it yields or breaks. Our DFT code, VASP or ABINIT gives the forces and stresses, and our own scripts fit the constants to them. Outside our DFT code they also relax the atoms, and they correct VASP's stress for its cutoff."}, "notes": ["VASP strained the relaxed crystal, in rVV10."], "caution": "Some of these results are doubtful; see the notes after them.", "values": {"bulk_modulus_in_GPa": 94, "shear_modulus_in_GPa": 42, "Young's_modulus_in_GPa": 110}, "structure": {"cell": {"a": 5.571}, "sites": [["Y", "4a", 0, 0, 0], ["S", "4b", 0.5, 0.5, 0.5]], "relaxed_in": "rVV10", "starting_structure": "a measured one from the Crystallography Open Database"}, "notes_on_the_results": {"notes": ["Elastic constants in GPa (atoms relaxed under strains of about 2%): C₁₁ = 227, C₁₂ = 27.3, C₄₄ = 21.4.", "A polycrystal, by Hill's mean: bulk modulus 93.9 GPa, shear modulus 42.0 GPa, Young's modulus 110 GPa, Poisson's ratio 0.31. The crystal is so anisotropic that the mean is only a rough guide, since Reuss's and Voigt's bounds put the shear modulus between 31.2 and 52.8 GPa.", "These runs relaxed the crystal again, and strained it, with the PAW file Y_sv. The structure given here is from a relaxation with Y_sv_GW, and its volume is 0.3% larger than theirs."]}, "run_times": {"this_calculation": ["VASP, rVV10 single point for the elastic constants, 3 runs (2 atoms, light settings): from 13 s (5×5×5 k-mesh, spin-polarised) to 21 s (1,024 k-points, spin-polarised) on 16 vCPUs (Intel Xeon), summing to 47 s.", "The learned potential PET-OMat, finite-difference Hessian to precondition DFT's relaxation for the elastic constants, 5 runs (2 atoms): 2 to 14 s each on 4 vCPUs, summing to 40 s.", "VASP, rVV10 relaxation for the elastic constants, 3 runs (2 atoms, 3 steps): from 53 s (14×14×14 k-mesh) to 59 s (1,024 k-points, spin-polarised) on 16 vCPUs (AMD EPYC), summing to 2.8 min.", "VASP, rVV10 relaxation in a fixed cell for the elastic constants, 2 runs (2 atoms, 21×21×21 k-mesh, 1 step): 1.8 to 1.9 min each on 16 vCPUs (AMD EPYC).", "Together these used 2.0 vCPU-hours."]}}